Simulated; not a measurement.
{"formula": "Pt2GeSi", "space_group": "P2_1/m", "property": "plasma frequency and Fermi velocity", "method": {"name": "r²SCAN", "program": "The DFT code and BoltzTraP2 26.3.1", "known_error": "In our tests on 28 metals, its plasma frequencies missed the measured ones by 13% in the median and were mostly too high, most of all in the magnets Fe and FeSn, at 1.7 and 2.6 times the measured."}, "notes": ["BoltzTraP2 interpolated the bands from 440 irreducible k-points. The sums over the Fermi surface are at 300 K, without spin–orbit coupling. The plasma frequency is Drude's, unscreened. All electrons are taken to have one mean free path λ, which isn't calculated. Correlations that make electrons heavier are left out."], "structure": {"cell": {"a": 5.687, "b": 3.652, "c": 6.077, "beta": 90.27}, "sites": [["Pt", "2e", -0.0016, 0.25, 0.1828], ["Pt", "2e", 0.4926, 0.25, 0.2914], ["Ge", "2e", 0.1843, 0.25, 0.586], ["Si", "2e", 0.6842, 0.25, 0.9186]], "relaxed_in": "r²SCAN", "starting_structure": "a calculated one from the Open Quantum Materials Database"}, "values": {"plasma_frequency_eV": 4.56, "rms_fermi_velocity_1e5_m_per_s": 7.38, "resistivity_times_mean_free_path_1e-16_ohm_m2": 18.4, "lowest_plasma_frequency_eV": 4.05, "highest_plasma_frequency_eV": 4.82, "resistivity_times_mean_free_path_along_best_axis_1e-16_ohm_m2": 16.1, "resistivity_times_mean_free_path_along_worst_axis_1e-16_ohm_m2": 23.1}, "ground_state": {"method": "r²SCAN", "program": "dft", "energy_above_hull_meV_per_atom": 9, "magnetic_order": "none"}, "notes_on_the_results": {"notes": ["The plasma frequency is 4.82 eV at 12° from a, 4.77 along b and 4.05 at 12° from the normal to the ab plane, with a root mean square of 4.56. On their own k-mesh, these sums have 0.23 states per eV and atom at the Fermi level.", "The resistivity times λ is 16.1 × 10⁻¹⁶ Ω m² at 12° from a, 17.4 along b and 23.1 at 12° from the normal to the ab plane, with a harmonic mean of 18.4."]}, "run_times": {"this_property": ["r²SCAN single point with band energies, 3 runs (8 atoms, 350 k-points): from 10 s (bands at 168 k-points) to 13 s (bands at 320 k-points) on 16 vCPUs (AMD EPYC), summing to 33 s.", "BoltzTraP2, band interpolation and Boltzmann transport, 2 runs (8 atoms, 4 bands): 6 s (168 irreducible k-points) and 8 s (440 irreducible k-points) on 4 vCPUs (Intel Xeon).", "Together these used 9.7 vCPU-minutes."]}}